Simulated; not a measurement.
{"formula": "Tl3SbS3", "space_group": "R3m", "property": "Seebeck coefficient against doping and temperature", "of": {"carriers": "electrons"}, "method": {"name": "Boltzmann equation at a constant relaxation time, on r²SCAN's bands with spin–orbit coupling and without rVV10", "program": "The DFT code and BoltzTraP2 26.3.1", "known_error": "In our only tests with gaps over 1 eV in r²SCAN, on three oxides and TiCoSb, whose gaps reach 2.2 eV, it fell short of all 14 measured coefficients, typically by a third."}, "notes": ["BoltzTraP2 interpolated the bands from 284 k-points that symmetry leaves distinct, and misses further points near the edges by about 1 meV.", "Each mass is that of one parabolic band with as many electrons and the same conductivity or Seebeck coefficient.", "The values without an axis are for grains of all orientations side by side.", "While one sign of carrier conducts, the coefficient depends on how the relaxation time changes with energy, and not on its length. The second set of values has scattering in proportion to the density of states, which in doped crystals missed measurements by more, nearly always falling short, and sometimes had the wrong sign.", "The highest power factor is sought among the dopings of 10¹⁷ to 10²¹ per cm³ that give the coefficient the carriers' own sign, and leave the Fermi level within 0.5 eV of the gap.", "Doping only moves the Fermi level in the static crystal's bands, which is crude at 10²¹ per cm³. Phonon drag and polarons are left out, and whether the crystal can be so doped or so heated isn't calculated.", "The remaining notes are on the crystal's structure and ground state.", "The gap in r²SCAN+rVV10 is typically 20 to 30% too narrow, by our tests.", "With spin–orbit coupling a gap in r²SCAN+rVV10 is usually too narrow, so it needn't be nearer the real one than the gap without."], "structure": {"cell": {"a": 9.525, "c": 7.39}, "sites": [["Tl", "9b", 0.128, 0.872, 0], ["Sb", "3a", 0, 0, 0.5694], ["S", "9b", 0.13, 0.87, 0.411]], "relaxed_in": "r²SCAN+rVV10", "starting_structure": "a calculated one from the Materials Project"}, "values": {"net_doping_per_cm3": [1e+18, 1e+19, 1e+20, 1e+21], "seebeck_coefficient_microvolt_per_K": {"300 K": [-475, -280, -115, -36], "600 K": [-580, -383, -200, -70], "900 K": [-642, -447, -256, -100]}, "seebeck_coefficient_with_scattering_by_density_of_states_microvolt_per_K": {"300 K": [-416, -224, -64, -12], "600 K": [-506, -309, -125, -27], "900 K": [-564, -367, -178, -48]}, "seebeck_coefficient_by_axis_microvolt_per_K": {"a": {"300 K": [-472, -278, -111, -24], "600 K": [-569, -372, -186, -49], "900 K": [-624, -429, -237, -81]}, "c": {"300 K": [-479, -284, -122, -47], "600 K": [-595, -399, -217, -86], "900 K": [-663, -468, -277, -115]}}, "conductivity_over_relaxation_time_1e18_per_ohm_m_s": {"300 K": [0.066, 0.66, 6.1, 39], "600 K": [0.057, 0.57, 5.3, 37], "900 K": [0.048, 0.48, 4.6, 34]}, "conductivity_over_relaxation_time_by_axis_1e18_per_ohm_m_s": {"a": {"300 K": [0.059, 0.59, 5.4, 27], "600 K": [0.049, 0.48, 4.4, 24], "900 K": [0.039, 0.38, 3.6, 22]}, "c": {"300 K": [0.08, 0.8, 7.6, 64], "600 K": [0.074, 0.74, 7.2, 61], "900 K": [0.068, 0.68, 6.7, 58]}}, "undoped_seebeck_coefficient_microvolt_per_K": {"900 K": -360}, "undoped_seebeck_coefficient_with_scattering_by_density_of_states_microvolt_per_K": {"900 K": -602}, "undoped_seebeck_coefficient_by_axis_microvolt_per_K": {"a": {"900 K": -336}, "c": {"900 K": -387}}, "undoped_conductivity_over_relaxation_time_1e18_per_ohm_m_s": {"900 K": 0.0036}, "undoped_conductivity_over_relaxation_time_by_axis_1e18_per_ohm_m_s": {"a": {"900 K": 0.0028}, "c": {"900 K": 0.005}}, "undoped_carriers_of_each_sign_per_cm3": {"900 K": 5.3e+16}, "fermi_level_above_the_conduction_band_bottom_eV": {"300 K": [-0.08, -0.02, 0.08, 0.28], "600 K": [-0.22, -0.1, 0.04, 0.27], "900 K": [-0.39, -0.21, -0.02, 0.25]}, "conductivity_mass_in_electron_masses": {"300 K": [0.43, 0.43, 0.46, 0.72], "600 K": [0.49, 0.5, 0.53, 0.77], "900 K": [0.58, 0.59, 0.61, 0.82]}, "seebeck_mass_in_electron_masses": {"300 K": [0.87, 0.87, 0.92, 1.2], "600 K": [0.98, 0.98, 1.0, 1.2], "900 K": [1.1, 1.1, 1.1, 1.2]}, "highest_power_factor_over_relaxation_time_1e10_W_per_m_K2_s": {"300 K": 8.1, "600 K": 24, "900 K": 40}, "doping_at_that_power_factor_per_cm3": {"300 K": 9e+19, "600 K": 3e+20, "900 K": 4e+20}, "seebeck_coefficient_at_that_power_factor_microvolt_per_K": {"300 K": -122, "600 K": -130, "900 K": -151}, "gap_of_these_bands_eV": 1.31}, "ground_state": {"method": "r²SCAN+rVV10", "program": "dft", "energy_above_hull_meV_per_atom": 0, "magnetic_order": "none"}, "notes_on_the_results": {"notes": ["The bands have a gap of 1.31 eV, against a gap of 1.63 eV without spin–orbit coupling.", "Within 0.3 eV of their bottom, the conduction bands have minima at a point near k = (0.01, 0.28, 0.44) (6 valleys, in one spin–orbit branch) and at a point near k = (0, 0.68, 0.53) (6 valleys, in one spin–orbit branch, 0.21 eV higher). Here k is in the reciprocal axes of the conventional cell. Valleys with a barrier of under 15 meV between them count as one. Where the coupling parts the spins, a valley that is named for a point may lie beside it.", "The undoped values hang on the gap, and the coefficient above all on the assumption that electrons and holes have the same relaxation time. At 900 K they hold only for a perfect crystal, since a real one's defects can outnumber so few carriers. At 300 and 600 K the gap is too wide for the sums to give them."]}, "run_times": {"this_property": ["r²SCAN single point, 2 runs (7 atoms): 7 s (54 k-points) and 9 s (6×6×6 k-mesh) on 4 vCPUs (AMD EPYC).", "r²SCAN single point with band energies, 3 runs (7 atoms, 54 k-points): from 7 s (bands at 12 k-points) to 13 s (bands at 62 k-points) on 4 vCPUs (AMD EPYC), summing to 32 s.", "r²SCAN+SOC single point with band energies, 3 runs (7 atoms, 54 k-points): from 10 s (bands at 32 k-points) to 29 s (bands at 131 k-points) on 16 vCPUs, summing to 66 s.", "BoltzTraP2, band interpolation and Boltzmann transport (7 atoms, 14 bands, 284 irreducible k-points): 5 s on 4 vCPUs (AMD EPYC).", "BoltzTraP2, band interpolation and search for valleys (7 atoms, 14 bands, 284 irreducible k-points): 2 s on 4 vCPUs (AMD EPYC).", "Together these used 21 vCPU-minutes."]}}